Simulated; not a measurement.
{"formula": "MgInMoO4", "space_group": "Imma", "property": "magnetic ground state among collinear orders", "method": {"name": "r²SCAN+U (U = 2.7 eV on Mo)", "program": "dft", "known_error": "On oxides and halides with a U in our tests, it told rightly whether a magnet has a net moment or is an antiferromagnet in 158 of 184, missed measured ordered moments by 0.3 μB on average, and gave an order to 10 of 11 that really have none. Its competing phases and elements may have used any of our builds. Put on one zero, their energies agreed within 0.13 meV per atom in nine of ten, but about one magnetic run in fifty ended in another state."}, "notes": ["The moments are spins alone, and a site's is that within a sphere whose radius is about 0.4 of its atom's shortest bond. That holds only a third to three quarters of a 4d or 5d ion's spin.", "The gap in r²SCAN+U may be too narrow, but a U on Mo or W can also open a gap in a crystal that is really a metal."], "caution": "Some of these results are doubtful; see the notes after them.", "structure": {"cell": {"a": 6.344, "b": 6.128, "c": 8.976}, "sites": [["Mg", "4e", 0, 0.25, 0.6245], ["In", "4c", 0.25, 0.25, 0.25], ["Mo", "4a", 0, 0, 0], ["O", "8h", 0, 0.0089, 0.2393], ["O", "8i", 0.2397, 0.25, 0.0063]], "relaxed_in": "r²SCAN+U (U = 2.7 eV on Mo)", "starting_structure": "a calculated one from the Alexandria database"}, "values": {"magnetic_order": "antiferromagnetic", "kind_of_order_is_decided_in_this_method": true, "net_moment_μB_per_formula_unit": 0.0, "site_moments_μB": {"Mo": [1.78, -1.78]}, "list_of_orders": [{"order": "the ground state's order (spins opposed in all of the Mo–Mo pairs at 3.16 Å, half at 5.44 Å, 3/5 at 6.29 Å and none at 6.31 Å)", "energy_meV_per_magnetic_atom": -79}, {"order": "spins opposed in all of the Mo–Mo pairs at 3.16 Å, none at 5.44 Å, 4/5 at 6.29 Å and none at 6.31 Å", "energy_meV_per_magnetic_atom": -79}, {"order": "spins opposed in all of the Mo–Mo pairs at 3.16 Å, all at 5.44 Å, none at 6.29 Å and none at 6.31 Å", "energy_meV_per_magnetic_atom": -78}, {"order": "spins opposed in half of the Mo–Mo pairs at 3.16 Å, half at 5.44 Å, 2/5 at 6.29 Å and all at 6.31 Å", "energy_meV_per_magnetic_atom": -41}, {"order": "parallel spins", "energy_meV_per_magnetic_atom": 0}]}, "ground_state": {"method": "r²SCAN+U", "program": "dft", "energy_above_hull_meV_per_atom": 28}, "notes_on_the_results": {"notes": ["By their coarse meshes of k-points, the list's energies can be several meV off.", "Spins are opposed in all of the Mo–Mo pairs at 3.06 Å.", "This is the lowest state found from 11 collinear starts. The list's distances and energies, per Mo, are from rougher runs with fewer k-points, on the structure relaxed from parallel spins. With the two compared states relaxed and with the full k-points, this state lies 114 meV per Mo below parallel spins. The list leaves out further states, from −41 up.", "A U works against bonds between atoms of Mo or W, and favours moments in their place. In our tests the U stretched the Mo–Mo pairs of four halides 0.6 to 0.7 Å beyond their measured lengths, which r²SCAN alone missed by 0.2 to 0.3. It stretched two other crystals' by 0.2, and left several as they were. In this crystal, atoms of Mo or W have moments, and their polyhedra share edges or faces. Not all such neighbours really bond. But if these do, their moments, their couplings and the gap may be false, and a form with shorter bonds may be more stable. An oxide may also seem much more stable than it is: of 36 with such moments, the U lowered the energy above the hull in 28, and by over 100 meV per atom in 11."]}}